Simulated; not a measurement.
{"formula": "Li2MnSnBr6", "space_group": "R3", "property": "relaxed structure and formation energy", "method": {"name": "r²SCAN+U+rVV10 (U = 1.7 eV on Mn)", "program": "dft", "known_error": "On oxides and halides with a U in our tests, it missed measured formation enthalpies by 0.03 eV per atom and volumes by 2% on average. Its competing phases and elements may have used any of our builds. Put on one zero, their energies agreed within 0.13 meV per atom in nine of ten, but about one magnetic run in fifty ended in another state."}, "notes": ["A learned potential took the relaxation's first steps, and DFT finished it. No distortion of lower symmetry was looked for, except any that an order of spins or orbitals brings, so the crystal may be unstable against one.", "The values with spin–orbit coupling rest on a further run, with no atom moved and the spins started along c. All the others leave it out.", "The hull is built from a list of measured and predicted phases of these elements, in the same method. Most of those were relaxed by a learned potential and then loosely by DFT, which in a few left the potential's cell as it was.", "The energies of the metals with a U, and of O₂, F₂ and Cl₂, each have a shift that is fitted to measured formation enthalpies.", "A label such as Li1 counts that element's sites, in the structure's order.", "The formation energy is relative to bcc Li, Mn's fitted energy, grey Sn and solid Br₂.", "Our list of phases has no other structure of this formula, so none was compared.", "Its gap is called direct or indirect in the zone of the magnetic cell, which is twice as large as the crystal's primitive cell and folds its bands.", "In our tests on five chlorides and bromides, the gap in r²SCAN with a U was up to 1.5 eV too narrow.", "With spin–orbit coupling a gap in r²SCAN+U+rVV10 is usually too narrow, so it needn't be nearer the real one than the gap without.", "r²SCAN+U+rVV10 can choose the wrong magnetic order, or give one to a crystal that really has none."], "structure": {"cell": {"a": 6.914, "c": 19.048}, "sites": [["Li", "3a", 0, 0, 0], ["Li", "3a", 0, 0, 0.4943], ["Mn", "3a", 0, 0, 0.6858], ["Sn", "3a", 0, 0, 0.191], ["Br", "9b", 0.0019, 0.3382, 0.7548], ["Br", "9b", 0.0139, 0.631, 0.2611]], "relaxed_in": "r²SCAN+U+rVV10 (U = 1.7 eV on Mn)", "before_relaxation": {"source": "a calculated one from the Alexandria database", "space_group": "R3", "cell": {"a": 7.011, "c": 19.317}, "sites": [["Li", "3a", 0, 0, 0], ["Li", "3a", 0, 0, 0.4964], ["Mn", "3a", 0, 0, 0.6868], ["Sn", "3a", 0, 0, 0.1908], ["Br", "9b", 0.0053, 0.3349, 0.7564], ["Br", "9b", 0.0196, 0.6376, 0.2638]]}}, "values": {"formation_energy_eV_per_atom": -1.282, "energy_above_hull_meV_per_atom": 40, "band_gap_eV": 3.23, "gap_is_direct": false, "least_direct_gap_eV": 3.35, "density_g_per_cm3": 4.21, "volume_Å3_per_atom": 26.29, "magnetic_order": "antiferromagnetic", "kind_of_order_is_decided_in_this_method": true, "net_moment_μB_per_formula_unit": 0.0, "formation_energy_with_spin_orbit_eV_per_atom": -1.275, "band_gap_with_spin_orbit_eV": 3.11, "dimensions_of_bonding": 3, "is_polar": true, "nearest_neighbours_Å": {"Li–Br": 2.64, "Mn–Br": 2.68, "Sn–Br": 2.92}, "neighbours": {"Li1": "6 Br (3 at 2.64 and 3 at 2.83 Å) [LiBr₆ octahedron, angles 84 to 95°]", "Li2": "6 Br (3 at 2.69 and 3 at 2.83 Å) [LiBr₆ octahedron, angles 80 to 96°]", "Mn": "6 Br (3 at 2.68 and 3 at 2.72 Å) [MnBr₆ octahedron, angles 84 to 98°]", "Sn": "6 Br (3 at 2.92 and 3 at 3.01 Å) [SnBr₆ octahedron, angles 82 to 101°]", "Br1": "1 Mn at 2.68 Å, 2 Li at 2.69 and 2.83 Å and 1 Sn at 3.01 Å", "Br2": "2 Li at 2.64 and 2.83 Å, 1 Mn at 2.72 Å and 1 Sn at 2.92 Å"}, "shortest_distances_of_other_pairs_Å": {"Li–Sn": 3.64, "Li–Mn": 3.65}, "lowest_mixture_of_other_formulas": [{"formula": "Li2MnBr4", "space_group": "Cmmm", "share_of_atoms": 0.7, "formation_energy_eV_per_atom": -1.532, "structure_is_from": "the Materials Project"}, {"formula": "SnBr2", "space_group": "Pnma", "share_of_atoms": 0.3, "formation_energy_eV_per_atom": -0.832, "structure_is_from": "the Materials Project"}], "energy_above_that_mixture_meV_per_atom": 40}, "notes_on_the_results": {"notes": ["Through its 6 Br, Li1 shares a face with 1 Sn, edges with 3 Mn, and corners with 6 Li (Li–Br–Li 132 to 142°) and 3 Sn. Through its 6 Br, Li2 shares a face with 1 Mn, edges with 3 Sn, and corners with 6 Li (Li–Br–Li 132 to 142°) and 3 Mn. Through its 6 Br, Mn shares a face with 1 Li, edges with 3 Li, and corners with 3 Li and 6 Sn. Through its 6 Br, Sn shares a face with 1 Li, edges with 3 Li, and corners with 3 Li and 6 Mn.", "Occupations of the d shells' natural orbitals, out of 1 for each spin, with U = 1.7 eV on Mn: Mn, majority 1.00 × 3, 0.99 × 2 and minority 0.10 × 2, 0.02 × 3."]}, "run_times": {"relaxation_and_ground_state": ["The learned potential PET-OMat, first guess at the structure, which DFT may not use (10 atoms): 8 s on 4 vCPUs (Intel Xeon).", "r²SCAN+U+rVV10 single point, 3 runs (10 atoms, spin-polarised): from 14 s (50 k-points, light settings) to 18 s (50 k-points) on 4 vCPUs (Intel Xeon), summing to 47 s.", "r²SCAN+U+rVV10 single point, 6 runs (spin-polarised): from 8 s (20 atoms, 25 k-points, light settings) to 54 s (20 atoms, 100 k-points) on 16 vCPUs (Intel Xeon), summing to 2.0 min.", "r²SCAN+U+rVV10 relaxation (10 atoms, 50 k-points, spin-polarised, 5 steps): 25 s on 16 vCPUs (Intel Xeon).", "r²SCAN+U+rVV10 single point with band energies, 4 runs (20 atoms, spin-polarised): from 16 s (18 k-points, bands at 15 k-points) to 2.0 min (100 k-points, bands at 91 k-points) on 16 vCPUs (Intel Xeon), summing to 5.7 min.", "r²SCAN+U+rVV10+SOC single point with band energies, 2 runs (20 atoms, 18 k-points): 43 s (with a search for the band edges over many further k-points) and 76 s (bands at 15 k-points) on 16 vCPUs (Intel Xeon).", "Together these used 2.8 vCPU-hours."]}}